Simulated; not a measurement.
{"formula": "Ca2Ni5Ga4", "space_group": "Fmmm", "property": "Bader charges", "method": {"name": "r²SCAN, with Bader's analysis of the density", "program": "our DFT code", "known_error": "In our tests on over 100 crystals, our DFT code's and VASP's mean charges of an element differed by 0.01 e in the median, and by about 0.3 e at most, in perchlorates, where our DFT code's match a calculation with all the electrons."}, "notes": ["Sites are numbered by element in the order of the structure's list, and are given only where an element's atoms differ by 0.05 e or more.", "A Bader charge is not an oxidation state: in a salt it's usually smaller, and in an alloy it also counts how the atoms share the space.", "Our own script averages the atoms' charges, and gives any maximum of the density on a bond between two like atoms of a non-metal or metalloid to those atoms.", "Electrons between the atoms, as in an electride, count as an atom's unless the density has a maximum there."], "values": {"mean_charges_e": {"Ca": 1.4, "Ni": -0.52, "Ga": -0.05}, "charges_of_unlike_sites_e": {"Ni1": -0.51, "Ni2": -0.46, "Ni3": -0.59}, "mean_basin_volumes_Å3": {"Ca": 13.6, "Ni": 16.5, "Ga": 16.5}}, "structure": {"cell": {"a": 5.308, "b": 9.195, "c": 14.418}, "sites": [["Ca", "8i", 0, 0, 0.3688], ["Ni", "4a", 0, 0, 0], ["Ni", "8e", 0.25, 0.25, 0], ["Ni", "8f", 0.25, 0.25, 0.25], ["Ga", "16m", 0, 0.162, 0.128]], "relaxed_in": "r²SCAN", "starting_structure": "a calculated one from the Alexandria database"}, "ground_state": {"method": "r²SCAN", "program": "our DFT code", "energy_above_hull_meV_per_atom": 46, "magnetic_order": "none"}, "run_times": {"this_property": ["Our DFT code, r²SCAN single point with Bader charges (11 atoms, 600 k-points): 19 s on 16 vCPUs (AMD EPYC)."]}}